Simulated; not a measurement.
{"step": "acac* → CH3C(CH)O* + CH3CO*", "abbreviations": {"acac": "acetylacetonate, C5H7O2"}, "face": "RuAl(100)", "about": "Part of a network of reactions for the thermal atomic layer deposition of RuAl on itself. The slab was cut from the crystal at rev-vdW-DF2's lattice (a = 2.993 Å), and is 8.8 Å thick, with its lowest 57% of atoms held and Al outermost. In rev-vdW-DF2 it had the lowest surface energy of 8 endings of 5 low-index faces that aren't polar, each in its smallest cell, at chemical potentials midway between those of the film's equilibria with its two neighbouring solids. In rev-vdW-DF2's tests of this slab with Cl, CO and an adatom, a finer k-mesh than the energies' moved an energy of adsorption by up to 0.02 eV (0.9%), a wider cell (where the site was the same) by 0.02 eV (0.9%), and more held layers by 0.02 eV (1.2%), where the percentages are of those energies' mean size.", "method": "Plane-wave PAW DFT in our DFT code. rev-vdW-DF2 made the structures and vibrations, from starts that learned potentials proposed, and r²SCAN+rVV10, optB88-vdW and RPBE are single points on those structures. optB88-vdW is close kin to rev-vdW-DF2, so their agreement shows little, and RPBE has no dispersion, so it binds large fragments too weakly. A star marks what is adsorbed. Each fragment is alone in its cell on a clean face, where a film that grows is crowded and rough. Energies are electronic, with no zero-point energy unless they say so. The slab is Al48Ru36, with its lowest 48 atoms held, in a cell of 1.07 nm² by 27.5 Å, with a dipole correction. Its k-mesh is 2×2 shifted for structures and 3×3 for energies, which are extrapolated from a Gaussian smearing of 0.2 eV. Each energy had a search for lower electronic states. rev-vdW-DF2's also tested for a magnet, and the other methods have spin only where it found one. Wavenumbers are with the slab held still, so by the reduced mass the stretch of a bond to one of its atoms is too low, by up to about half where that atom is much the lighter. Reactants and products are each at their lowest found, and apart, from runs that aren't among those timed here. Atoms count as bonded within 1.22 times the sum of their covalent radii plus 0.1 Å, and hollows of different stacking aren't told apart.", "search": "The learned potential PET-MAD began 18 scans and 40 guesses with the bonds half made, and refined the lowest, which it also tried at 24 other places. Another learned potential climbed from 32 copies of the lowest tops. DFT tried 1 of the lowest paths, and a lower one may exist. Moves between sites and conformers are taken to be faster than the step. One calculator jumped between all these structures, which is the likely cause of any warning on its trajectory's energy.", "known_errors": ["Against 15 barriers of small molecules on Ru, Rh, Ir and NiAl, derived from measurements (three are those of functionals that match molecular beams, one of them RPBE), the mean absolute error was 0.41 eV (46% of the mean size) in rev-vdW-DF2, 0.50 (55%) in r²SCAN+rVV10, 0.35 (39%) in optB88-vdW and 0.16 (18%) in RPBE. On average rev-vdW-DF2 put the 7 from the gas 0.56 eV (77%) too low, the 5 splittings on the surface 0.29 eV (31%) too low and the 3 recombinations 0.28 eV (22%) too high. In rev-vdW-DF2, 29 differences between them of over 0.2 eV (0.87 on average) were 58% off, and 86% had the right sign. So rev-vdW-DF2 missed our pass mark (0.2 eV and 25%, with differences under 50% off and 85% right in sign). RPBE met it. Trends between faces are barely tested. No measured case had a halogen, a precursor or a large ligand, or was on Mo or a silicide.", "A random 162 steps were searched again on PET-MAD alone, about three times as hard and from another seed. In rev-vdW-DF2 its top was over 0.1 eV lower (about 14% of a typical barrier) in 24, and that much higher in 11. Only 10 of the lower ones were converged saddles that lead to the products, and those were at most 0.5 eV lower.", "As a test of the program alone, VASP made r²SCAN+rVV10 single points on the same structures for 1099 steps of smaller fragments without spin. Its barriers differed from our DFT code's by a mean 0.004 eV (0.6% of their mean size), and by at most 0.03."], "outcome": "The top is a saddle that was converged on DFT's forces, with a negative curvature along its mode. DFT relaxations from its two sides gave the structures before and after it. Those could stop at 0.05 eV/Å, so either may be a shelf and no true minimum.", "top_above_the_reactants_eV": {"rev-vdW-DF2": 0.46, "r²SCAN+rVV10": 0.45, "optB88-vdW": 0.41, "RPBE": 0.36, "range": "0.10 eV, 24% of their mean size (0.05 eV without RPBE)"}, "reaction_energy_eV": {"rev-vdW-DF2": 0.44, "r²SCAN+rVV10": 0.48, "optB88-vdW": 0.36, "RPBE": 0.0, "range": "0.48 eV, 150% of their mean size (0.12 eV without RPBE)", "signs": "too near zero to tell"}, "rates": {"about": "By transition-state theory, at kT/h over the highest in free energy of the top and the two sides, with no tunnelling, diffusion or count of equivalent paths. Where two fragments meet, a constant is per site, and is to be multiplied by both coverages. The adsorbate's atoms vibrate harmonically on a rigid slab, with imaginary modes and those under 50 cm⁻¹ raised to that, which understates the entropy of what is loosely bound.", "°C": [200, 300, 400], "forward": {"rev-vdW-DF2_zero_point_change_to_the_top_eV": -0.04, "rev-vdW-DF2_prefactor_over_the_top_at_300_°C_per_s": "7.1e+12", "log10_rate_constant_per_s": {"rev-vdW-DF2": [8.3, 9.1, 9.7], "r²SCAN+rVV10": [8.4, 9.2, 9.8], "optB88-vdW": [8.8, 9.6, 10.1], "RPBE": [9.4, 10.0, 10.5], "range": [1.1, 0.9, 0.8], "range_without_RPBE": [0.5, 0.5, 0.4]}}, "backward": {"rev-vdW-DF2_zero_point_change_to_the_top_eV": 0.03, "rev-vdW-DF2_prefactor_over_the_top_at_300_°C_per_s": "1.7e+11", "log10_rate_constant_per_s": {"rev-vdW-DF2": [10.7, 10.8, 10.8], "r²SCAN+rVV10": [11.2, 11.2, 11.1], "optB88-vdW": [10.5, 10.6, 10.6], "RPBE": [7.1, 7.8, 8.3], "range": [4.1, 3.4, 2.8], "range_without_RPBE": [0.7, 0.6, 0.5]}}}, "in_rev-vdW-DF2": {"apart": {"acac*": "O to 1 Al (×2); C to 1 Al (×2)", "CH3CO*": "C to 1 Al; O to 1 Al", "CH3C(CH)O*": "C to 1 Al; O to 1 Al"}, "along_the_path": {"before": {"eV_against_the_top_on_the_structures_mesh": -0.45, "parting_C7–C9_Å": 1.5, "bonded": "O to 1 Al (×2); C to 1 Al (×2)"}, "top": {"eV_against_the_top_on_the_structures_mesh": 0.0, "parting_C7–C9_Å": 2.15, "bonded": "O to 1 Al (×2); C to 1 Al (×2)"}, "after": {"eV_against_the_top_on_the_structures_mesh": -0.08, "parting_C7–C9_Å": 2.88, "bonded": "O to 1 Al (×2); C to 1 Al (×2)"}}, "at_the_top": {"bonds_to_the_slab_Å": {"O6–Al(s)": [1.83], "C7–Al(s)": [2.02], "C9–Al(s)": [2.06], "O14–Al(s)": [1.84]}, "own_bonds_Å": {"C1–C5": 1.5, "C5–O6": 1.31, "C5–C7": 1.4, "C9–C10": 1.51, "C9–O14": 1.34}, "bader_charge_e": -2.47, "bader_charges_e": {"C1": 0.02, "C5": 0.66, "O6": -1.34, "C7": -0.66, "C9": 0.12, "C10": 0.02, "O14": -1.32}, "work_function_eV": {"clean": 3.36, "with_it": 3.65}, "largest_move_of_a_slab_atom_Å": 0.22, "wavenumbers_cm-1": "200i 65 121 142 151 159 186 221 245 248 293 336 373 455 562 579 605 640 883 907 917 977 994 1005 1091 1099 1173 1326 1335 1354 1384 1413 1415 1426 1451 2905 2924 2960 2989 2993 3016 3049", "structure_Å": "C1 0.00 0.00 4.16; H2 1.05 0.07 4.50; H3 -0.51 -0.79 4.72; H4 -0.47 0.97 4.37; C5 0.00 -0.26 2.68; O6 0.47 0.74 1.98; C7 -0.34 -1.49 2.11; H8 -0.73 -2.21 2.84; C9 1.68 -2.26 2.01; C10 1.78 -2.93 3.36; H11 2.72 -3.51 3.36; H12 0.95 -3.63 3.54; H13 1.85 -2.21 4.18; O14 2.54 -1.25 1.88; Al(s) 0.58 0.88 0.16; Al(s) -0.98 -1.58 0.20; Al(s) 1.40 -3.18 0.18; Al(s) 3.02 -0.79 0.17"}}, "run_times": ["a search for a fragment's poses with the learned potential PET-MAD (98 atoms): 300 s on 16 vCPUs (AMD EPYC).", "a search for a step's saddles with the learned potential PET-MAD (98 atoms): 795 s on 16 vCPUs (AMD EPYC).", "rev-vdW-DF2 search for a saddle and its ends in our DFT code, with the learned potential PET-MAD choosing the steps (98 atoms): 514 s on 16 vCPUs (AMD EPYC).", "rev-vdW-DF2 relaxation of a slab in our DFT code (84 atoms): 28 s on 16 vCPUs (AMD EPYC).", "rev-vdW-DF2 single point on a slab in our DFT code, with a search for lower electronic states, 3 runs (84 to 98 atoms): 16 to 486 s each on 16 vCPUs (AMD EPYC).", "r²SCAN+rVV10 single point on a slab in our DFT code, with a search for lower electronic states, 2 runs (84 to 98 atoms): 105 to 165 s each on 16 vCPUs (AMD EPYC).", "optB88-vdW single point on a slab in our DFT code, with a search for lower electronic states, 2 runs (84 to 98 atoms): 30 to 57 s each on 16 vCPUs (AMD EPYC).", "RPBE single point on a slab in our DFT code, with a search for lower electronic states, 2 runs (84 to 98 atoms): 25 to 37 s each on 16 vCPUs (AMD EPYC).", "searches for saddles and their ends with a learned potential, and not DFT (98 atoms): 19 s on one shared H100.", "rev-vdW-DF2 force constants of an adsorbate by finite differences in our DFT code, 3 runs (98 atoms): 359 to 638 s each on 16 vCPUs (AMD EPYC)."]}